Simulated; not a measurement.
{"series": "A film of a polar (Pca2₁) fluorite-type crystal (001), 8 cation planes thick, at the polar bulk's lattice, between Ti-ended TiN(111) electrodes, with 1 O removed for each outermost cation at the top face", "what_changes": "the film", "about": "These values are gathered from the members' own records, and the series may have further members that aren't given here. A pair of members is compared in the methods that have both. The methods disagree on it if two put it in opposite orders, each by more than any stated margin, and it's otherwise too close to tell if one is within that margin. Signs are counted likewise. A percentage is null where the mean size is within the margin. Agreement between methods doesn't show that they're right.", "quantities": [{"quantity": "the electron barrier at the top electrode, with the polarisation pointing towards it, with HSE06's band edges, in eV", "methods_and_checks": ["Each is a shorted, periodic stack at 0 K, relaxed in r²SCAN+rVV10 in VASP from one domain, with interfaces that the learned potential PET-MAD proposed. The other methods are single points on that structure. The electrodes are strained onto the film, by amounts and in cells that can differ between members. An alloy is one ordered arrangement. A stack with an electrode of pure Fe, Co or Ni has collinear spin, and any other has no spin, even if it's magnetic. A barrier is the distance from the Fermi level to the film's band edge, extrapolated to its outermost cations along the straight line of the electrostatic potential at its middle's atoms, whose slope is the field. In a polar (001) fluorite that line is fitted with a tail from each face, which falls to 31% a plane, so its field is the one that the middle would have without the faces' distortions. The values with HSE06's edges are r²SCAN+rVV10's, moved by HSE06's shift of the edge in the film's bulk, so for one bulk their changes are r²SCAN+rVV10's own. These ideal interfaces miss our marks against measured ones, which are rough, oxidised and full of defects. Our 52 barriers with HSE06's edges are a mean of 0.6 eV (28%) off, counting three that we couldn't calculate as wholly wrong, and their changes between electrodes 0.47 eV (94%), with 71% of signs right. In GaN the Fermi level always came out too near the valence band, by up to 1.2 eV. In our own tests, HSE06 in the whole stack differed from its edges alone by a mean of 0.15 eV, and by up to 0.7 (25%). An electrode twice as thick moved two stacks' barriers by up to 0.07 eV (3%), and Quantum ESPRESSO matched VASP's PBEsol barriers to a mean of 0.01 eV (under 1%). Faces of nearly the same energy can have very different barriers, and the search can miss a lower one. Between HfO₂, Hf₀.₅Zr₀.₅O₂ and ZrO₂ on one electrode, beyond the usual shift between those films, 30% of the barriers differed by over 0.25 eV (14% of their mean), and the worst by 2.5 eV, which can reverse the change on switching. So such a difference may come from the face that was found, and not from the film or electrode."], "members": [{"member": "HfO₂", "note": "Its cell has 79 Å², with an electrode strained by up to 1%. The film is reconstructed at the face that the polarisation points towards, which can move a barrier by several tenths of an eV. It has doubts on spin and a barrier that electrons in the film probably pin.", "HSE06's edges on r²SCAN+rVV10's line-up": 0.73}, {"member": "Hf₀.₅Zr₀.₅O₂", "note": "Its cell has 79 Å², with an electrode strained by up to 1%. The film is reconstructed at the face that the polarisation points towards, which can move a barrier by several tenths of an eV. It has doubts on spin, carriers that may spill into the film in r²SCAN+rVV10 and a barrier that electrons in the film probably pin.", "HSE06's edges on r²SCAN+rVV10's line-up": 0.54}, {"member": "ZrO₂", "note": "Its cell has 80 Å², with an electrode strained by up to 2%. The film is reconstructed at the face that the polarisation points towards, which can move a barrier by several tenths of an eV. It has doubts on carriers that may spill into the film in r²SCAN+rVV10 and a barrier that electrons in the film probably pin.", "HSE06's edges on r²SCAN+rVV10's line-up": 0.55}]}, {"quantity": "the electron barrier at the top electrode, with the polarisation pointing towards it, in eV", "methods_and_checks": ["Each is a shorted, periodic stack at 0 K, relaxed in r²SCAN+rVV10 in VASP from one domain, with interfaces that the learned potential PET-MAD proposed. The other methods are single points on that structure. The electrodes are strained onto the film, by amounts and in cells that can differ between members. An alloy is one ordered arrangement. A stack with an electrode of pure Fe, Co or Ni has collinear spin, and any other has no spin, even if it's magnetic. A barrier is the distance from the Fermi level to the film's band edge, extrapolated to its outermost cations along the straight line of the electrostatic potential at its middle's atoms, whose slope is the field. In a polar (001) fluorite that line is fitted with a tail from each face, which falls to 31% a plane, so its field is the one that the middle would have without the faces' distortions. These ideal interfaces miss our marks against measured ones, which are rough, oxidised and full of defects. Our 52 barriers with HSE06's edges are a mean of 0.6 eV (28%) off, counting three that we couldn't calculate as wholly wrong, and their changes between electrodes 0.47 eV (94%), with 71% of signs right. In GaN the Fermi level always came out too near the valence band, by up to 1.2 eV. In our own tests, HSE06 in the whole stack differed from its edges alone by a mean of 0.15 eV, and by up to 0.7 (25%). An electrode twice as thick moved two stacks' barriers by up to 0.07 eV (3%), and Quantum ESPRESSO matched VASP's PBEsol barriers to a mean of 0.01 eV (under 1%). Faces of nearly the same energy can have very different barriers, and the search can miss a lower one. Between HfO₂, Hf₀.₅Zr₀.₅O₂ and ZrO₂ on one electrode, beyond the usual shift between those films, 30% of the barriers differed by over 0.25 eV (14% of their mean), and the worst by 2.5 eV, which can reverse the change on switching. So such a difference may come from the face that was found, and not from the film or electrode."], "members": [{"member": "HfO₂", "note": "Its cell has 79 Å², with an electrode strained by up to 1%. The film is reconstructed at the face that the polarisation points towards, which can move a barrier by several tenths of an eV. It has doubts on spin and a barrier that electrons in the film probably pin.", "r²SCAN+rVV10": 0.31, "PBEsol": 0.32, "LDA": 0.31, "RPBE": 0.32, "TASK": 0.38}, {"member": "Hf₀.₅Zr₀.₅O₂", "note": "Its cell has 79 Å², with an electrode strained by up to 1%. The film is reconstructed at the face that the polarisation points towards, which can move a barrier by several tenths of an eV. It has doubts on spin, carriers that may spill into the film in r²SCAN+rVV10 and a barrier that electrons in the film probably pin.", "r²SCAN+rVV10": 0.12, "PBEsol": 0.15, "LDA": 0.16, "RPBE": 0.1, "TASK": -0.05}, {"member": "ZrO₂", "note": "Its cell has 80 Å², with an electrode strained by up to 2%. The film is reconstructed at the face that the polarisation points towards, which can move a barrier by several tenths of an eV. It has doubts on carriers that may spill into the film in r²SCAN+rVV10 and a barrier that electrons in the film probably pin.", "r²SCAN+rVV10": 0.14, "PBEsol": 0.16, "LDA": 0.17, "RPBE": 0.12, "TASK": -0.01}], "agreement": {"margin": 0.05, "all methods": {"on_each_member's_sign": {"agree": 1, "disagree": 0, "too_close_to_tell": 2}, "on_each_pair's_order": {"agree": 2, "disagree": 0, "too_close_to_tell": 1}}, "PBEsol against r²SCAN+rVV10": {"on_each_member's_sign": {"agree": 3, "disagree": 0}, "on_each_pair's_order": {"agree": 2, "disagree": 0, "too_close_to_tell": 1}, "mean_difference": 0.02, "mean_absolute_difference_as_percent_of_the_mean_size": 10.5, "mean_absolute_difference_in_changes_between_members_as_percent_of_their_mean_size": 10.5}, "LDA against r²SCAN+rVV10": {"on_each_member's_sign": {"agree": 3, "disagree": 0}, "on_each_pair's_order": {"agree": 2, "disagree": 0, "too_close_to_tell": 1}, "mean_difference": 0.0233, "mean_absolute_difference_as_percent_of_the_mean_size": 12.3, "mean_absolute_difference_in_changes_between_members_as_percent_of_their_mean_size": 21.1}, "RPBE against r²SCAN+rVV10": {"on_each_member's_sign": {"agree": 3, "disagree": 0}, "on_each_pair's_order": {"agree": 2, "disagree": 0, "too_close_to_tell": 1}, "mean_difference": -0.01, "mean_absolute_difference_as_percent_of_the_mean_size": 8.8, "mean_absolute_difference_in_changes_between_members_as_percent_of_their_mean_size": 15.8}, "TASK against r²SCAN+rVV10": {"on_each_member's_sign": {"agree": 1, "disagree": 0, "too_close_to_tell": 2}, "on_each_pair's_order": {"agree": 2, "disagree": 0, "too_close_to_tell": 1}, "mean_difference": -0.0833, "mean_absolute_difference_as_percent_of_the_mean_size": 68.4, "mean_absolute_difference_in_changes_between_members_as_percent_of_their_mean_size": 126.3}}}, {"quantity": "the electron barrier at the top electrode, with the polarisation pointing away from it, with HSE06's band edges, in eV", "methods_and_checks": ["Each is a shorted, periodic stack at 0 K, relaxed in r²SCAN+rVV10 in VASP from one domain, with interfaces that the learned potential PET-MAD proposed. The other methods are single points on that structure. The electrodes are strained onto the film, by amounts and in cells that can differ between members. An alloy is one ordered arrangement. A stack with an electrode of pure Fe, Co or Ni has collinear spin, and any other has no spin, even if it's magnetic. A barrier is the distance from the Fermi level to the film's band edge, extrapolated to its outermost cations along the straight line of the electrostatic potential at its middle's atoms, whose slope is the field. In a polar (001) fluorite that line is fitted with a tail from each face, which falls to 31% a plane, so its field is the one that the middle would have without the faces' distortions. The values with HSE06's edges are r²SCAN+rVV10's, moved by HSE06's shift of the edge in the film's bulk, so for one bulk their changes are r²SCAN+rVV10's own. These ideal interfaces miss our marks against measured ones, which are rough, oxidised and full of defects. Our 52 barriers with HSE06's edges are a mean of 0.6 eV (28%) off, counting three that we couldn't calculate as wholly wrong, and their changes between electrodes 0.47 eV (94%), with 71% of signs right. In GaN the Fermi level always came out too near the valence band, by up to 1.2 eV. In our own tests, HSE06 in the whole stack differed from its edges alone by a mean of 0.15 eV, and by up to 0.7 (25%). An electrode twice as thick moved two stacks' barriers by up to 0.07 eV (3%), and Quantum ESPRESSO matched VASP's PBEsol barriers to a mean of 0.01 eV (under 1%). Faces of nearly the same energy can have very different barriers, and the search can miss a lower one. Between HfO₂, Hf₀.₅Zr₀.₅O₂ and ZrO₂ on one electrode, beyond the usual shift between those films, 30% of the barriers differed by over 0.25 eV (14% of their mean), and the worst by 2.5 eV, which can reverse the change on switching. So such a difference may come from the face that was found, and not from the film or electrode."], "members": [{"member": "HfO₂", "note": "Its cell has 79 Å², with an electrode strained by up to 1%. The film is reconstructed at the face that the polarisation points towards, which can move a barrier by several tenths of an eV. It has doubts on spin and a barrier that electrons in the film probably pin.", "HSE06's edges on r²SCAN+rVV10's line-up": 1.79}, {"member": "Hf₀.₅Zr₀.₅O₂", "note": "Its cell has 79 Å², with an electrode strained by up to 1%. The film is reconstructed at the face that the polarisation points towards, which can move a barrier by several tenths of an eV. It has doubts on spin, carriers that may spill into the film in r²SCAN+rVV10 and a barrier that electrons in the film probably pin.", "HSE06's edges on r²SCAN+rVV10's line-up": 1.57}, {"member": "ZrO₂", "note": "Its cell has 80 Å², with an electrode strained by up to 2%. The film is reconstructed at the face that the polarisation points towards, which can move a barrier by several tenths of an eV. It has doubts on carriers that may spill into the film in r²SCAN+rVV10 and a barrier that electrons in the film probably pin.", "HSE06's edges on r²SCAN+rVV10's line-up": 1.54}]}, {"quantity": "the electron barrier at the top electrode, with the polarisation pointing away from it, in eV", "methods_and_checks": ["Each is a shorted, periodic stack at 0 K, relaxed in r²SCAN+rVV10 in VASP from one domain, with interfaces that the learned potential PET-MAD proposed. The other methods are single points on that structure. The electrodes are strained onto the film, by amounts and in cells that can differ between members. An alloy is one ordered arrangement. A stack with an electrode of pure Fe, Co or Ni has collinear spin, and any other has no spin, even if it's magnetic. A barrier is the distance from the Fermi level to the film's band edge, extrapolated to its outermost cations along the straight line of the electrostatic potential at its middle's atoms, whose slope is the field. In a polar (001) fluorite that line is fitted with a tail from each face, which falls to 31% a plane, so its field is the one that the middle would have without the faces' distortions. These ideal interfaces miss our marks against measured ones, which are rough, oxidised and full of defects. Our 52 barriers with HSE06's edges are a mean of 0.6 eV (28%) off, counting three that we couldn't calculate as wholly wrong, and their changes between electrodes 0.47 eV (94%), with 71% of signs right. In GaN the Fermi level always came out too near the valence band, by up to 1.2 eV. In our own tests, HSE06 in the whole stack differed from its edges alone by a mean of 0.15 eV, and by up to 0.7 (25%). An electrode twice as thick moved two stacks' barriers by up to 0.07 eV (3%), and Quantum ESPRESSO matched VASP's PBEsol barriers to a mean of 0.01 eV (under 1%). Faces of nearly the same energy can have very different barriers, and the search can miss a lower one. Between HfO₂, Hf₀.₅Zr₀.₅O₂ and ZrO₂ on one electrode, beyond the usual shift between those films, 30% of the barriers differed by over 0.25 eV (14% of their mean), and the worst by 2.5 eV, which can reverse the change on switching. So such a difference may come from the face that was found, and not from the film or electrode."], "members": [{"member": "HfO₂", "note": "Its cell has 79 Å², with an electrode strained by up to 1%. The film is reconstructed at the face that the polarisation points towards, which can move a barrier by several tenths of an eV. It has doubts on spin and a barrier that electrons in the film probably pin.", "r²SCAN+rVV10": 1.37, "PBEsol": 1.12, "LDA": 1.05, "RPBE": 1.24, "TASK": 1.78}, {"member": "Hf₀.₅Zr₀.₅O₂", "note": "Its cell has 79 Å², with an electrode strained by up to 1%. The film is reconstructed at the face that the polarisation points towards, which can move a barrier by several tenths of an eV. It has doubts on spin, carriers that may spill into the film in r²SCAN+rVV10 and a barrier that electrons in the film probably pin.", "r²SCAN+rVV10": 1.14, "PBEsol": 0.96, "LDA": 0.91, "RPBE": 1.0, "TASK": 1.39}, {"member": "ZrO₂", "note": "Its cell has 80 Å², with an electrode strained by up to 2%. The film is reconstructed at the face that the polarisation points towards, which can move a barrier by several tenths of an eV. It has doubts on carriers that may spill into the film in r²SCAN+rVV10 and a barrier that electrons in the film probably pin.", "r²SCAN+rVV10": 1.13, "PBEsol": 0.93, "LDA": 0.9, "RPBE": 0.97, "TASK": 1.37}], "agreement": {"margin": 0.05, "all methods": {"on_each_member's_sign": {"agree": 3, "disagree": 0}, "on_each_pair's_order": {"agree": 2, "disagree": 0, "too_close_to_tell": 1}}, "PBEsol against r²SCAN+rVV10": {"on_each_member's_sign": {"agree": 3, "disagree": 0}, "on_each_pair's_order": {"agree": 2, "disagree": 0, "too_close_to_tell": 1}, "mean_difference": -0.21, "mean_absolute_difference_as_percent_of_the_mean_size": 17.3, "mean_absolute_difference_in_changes_between_members_as_percent_of_their_mean_size": 29.2}, "LDA against r²SCAN+rVV10": {"on_each_member's_sign": {"agree": 3, "disagree": 0}, "on_each_pair's_order": {"agree": 2, "disagree": 0, "too_close_to_tell": 1}, "mean_difference": -0.26, "mean_absolute_difference_as_percent_of_the_mean_size": 21.4, "mean_absolute_difference_in_changes_between_members_as_percent_of_their_mean_size": 37.5}, "RPBE against r²SCAN+rVV10": {"on_each_member's_sign": {"agree": 3, "disagree": 0}, "on_each_pair's_order": {"agree": 2, "disagree": 0, "too_close_to_tell": 1}, "mean_difference": -0.143, "mean_absolute_difference_as_percent_of_the_mean_size": 11.8, "mean_absolute_difference_in_changes_between_members_as_percent_of_their_mean_size": 12.5}, "TASK against r²SCAN+rVV10": {"on_each_member's_sign": {"agree": 3, "disagree": 0}, "on_each_pair's_order": {"agree": 2, "disagree": 0, "too_close_to_tell": 1}, "mean_difference": 0.3, "mean_absolute_difference_as_percent_of_the_mean_size": 24.7, "mean_absolute_difference_in_changes_between_members_as_percent_of_their_mean_size": 70.8}}}, {"quantity": "the upward polarisation in the film's middle, as a share of the bulk's at the same strain, after relaxing from the upward state", "methods_and_checks": ["Each is a shorted, periodic stack at 0 K, relaxed in r²SCAN+rVV10 in VASP from one domain, with interfaces that the learned potential PET-MAD proposed. The other methods are single points on that structure. The electrodes are strained onto the film, by amounts and in cells that can differ between members. An alloy is one ordered arrangement. A stack with an electrode of pure Fe, Co or Ni has collinear spin, and any other has no spin, even if it's magnetic. The barriers' changes on switching also miss our mark. Eight are a mean of 0.7 eV (130%) from measured ones, which is worse than guessing no change. SrRuO₃'s screening length on BaTiO₃ is 2.1 and 3.4 times two measured ones. An electrode twice as thick moved two stacks' changes by 0.05 eV (14 and 10%). Faces of nearly the same energy can have very different barriers, and the search can miss a lower one. Between HfO₂, Hf₀.₅Zr₀.₅O₂ and ZrO₂ on one electrode, beyond the usual shift between those films, 30% of the barriers differed by over 0.25 eV (14% of their mean), and the worst by 2.5 eV, which can reverse the change on switching. So such a difference may come from the face that was found, and not from the film or electrode."], "members": [{"member": "HfO₂", "note": "Its cell has 79 Å², with an electrode strained by up to 1%. The film is reconstructed at the face that the polarisation points towards, which can move a barrier by several tenths of an eV. It has doubts on spin and a barrier that electrons in the film probably pin.", "r²SCAN+rVV10": 0.87}, {"member": "Hf₀.₅Zr₀.₅O₂", "note": "Its cell has 79 Å², with an electrode strained by up to 1%. The film is reconstructed at the face that the polarisation points towards, which can move a barrier by several tenths of an eV. It has doubts on spin, carriers that may spill into the film in r²SCAN+rVV10 and a barrier that electrons in the film probably pin.", "r²SCAN+rVV10": 0.86}, {"member": "ZrO₂", "note": "Its cell has 80 Å², with an electrode strained by up to 2%. The film is reconstructed at the face that the polarisation points towards, which can move a barrier by several tenths of an eV. It has doubts on carriers that may spill into the film in r²SCAN+rVV10 and a barrier that electrons in the film probably pin.", "r²SCAN+rVV10": 0.82}]}, {"quantity": "the downward polarisation in the film's middle, as a share of the bulk's at the same strain, after relaxing from the downward state", "methods_and_checks": ["Each is a shorted, periodic stack at 0 K, relaxed in r²SCAN+rVV10 in VASP from one domain, with interfaces that the learned potential PET-MAD proposed. The other methods are single points on that structure. The electrodes are strained onto the film, by amounts and in cells that can differ between members. An alloy is one ordered arrangement. A stack with an electrode of pure Fe, Co or Ni has collinear spin, and any other has no spin, even if it's magnetic. The barriers' changes on switching also miss our mark. Eight are a mean of 0.7 eV (130%) from measured ones, which is worse than guessing no change. SrRuO₃'s screening length on BaTiO₃ is 2.1 and 3.4 times two measured ones. An electrode twice as thick moved two stacks' changes by 0.05 eV (14 and 10%). Faces of nearly the same energy can have very different barriers, and the search can miss a lower one. Between HfO₂, Hf₀.₅Zr₀.₅O₂ and ZrO₂ on one electrode, beyond the usual shift between those films, 30% of the barriers differed by over 0.25 eV (14% of their mean), and the worst by 2.5 eV, which can reverse the change on switching. So such a difference may come from the face that was found, and not from the film or electrode."], "members": [{"member": "HfO₂", "note": "Its cell has 79 Å², with an electrode strained by up to 1%. The film is reconstructed at the face that the polarisation points towards, which can move a barrier by several tenths of an eV. It has doubts on spin and a barrier that electrons in the film probably pin.", "r²SCAN+rVV10": 0.97}, {"member": "Hf₀.₅Zr₀.₅O₂", "note": "Its cell has 79 Å², with an electrode strained by up to 1%. The film is reconstructed at the face that the polarisation points towards, which can move a barrier by several tenths of an eV. It has doubts on spin, carriers that may spill into the film in r²SCAN+rVV10 and a barrier that electrons in the film probably pin.", "r²SCAN+rVV10": 0.86}, {"member": "ZrO₂", "note": "Its cell has 80 Å², with an electrode strained by up to 2%. The film is reconstructed at the face that the polarisation points towards, which can move a barrier by several tenths of an eV. It has doubts on carriers that may spill into the film in r²SCAN+rVV10 and a barrier that electrons in the film probably pin.", "r²SCAN+rVV10": 0.77}]}, {"quantity": "the top electrode's electron barrier with the polarisation pointing away from it, less that with it pointing towards it, in eV", "methods_and_checks": ["Each is a shorted, periodic stack at 0 K, relaxed in r²SCAN+rVV10 in VASP from one domain, with interfaces that the learned potential PET-MAD proposed. The other methods are single points on that structure. The electrodes are strained onto the film, by amounts and in cells that can differ between members. An alloy is one ordered arrangement. A stack with an electrode of pure Fe, Co or Ni has collinear spin, and any other has no spin, even if it's magnetic. A barrier is the distance from the Fermi level to the film's band edge, extrapolated to its outermost cations along the straight line of the electrostatic potential at its middle's atoms, whose slope is the field. In a polar (001) fluorite that line is fitted with a tail from each face, which falls to 31% a plane, so its field is the one that the middle would have without the faces' distortions. A cubic electrode on a perovskite starts from one registry in both polarities, and otherwise each polarity has its own lowest interfaces. A change in their bonding can outweigh the imperfect screening, and reverse the sign. The barriers' changes on switching also miss our mark. Eight are a mean of 0.7 eV (130%) from measured ones, which is worse than guessing no change. SrRuO₃'s screening length on BaTiO₃ is 2.1 and 3.4 times two measured ones. An electrode twice as thick moved two stacks' changes by 0.05 eV (14 and 10%). Faces of nearly the same energy can have very different barriers, and the search can miss a lower one. Between HfO₂, Hf₀.₅Zr₀.₅O₂ and ZrO₂ on one electrode, beyond the usual shift between those films, 30% of the barriers differed by over 0.25 eV (14% of their mean), and the worst by 2.5 eV, which can reverse the change on switching. So such a difference may come from the face that was found, and not from the film or electrode."], "members": [{"member": "HfO₂", "note": "Its cell has 79 Å², with an electrode strained by up to 1%. The film is reconstructed at the face that the polarisation points towards, which can move a barrier by several tenths of an eV. It has doubts on spin and a barrier that electrons in the film probably pin.", "r²SCAN+rVV10": 1.06, "PBEsol": 0.8, "LDA": 0.74, "RPBE": 0.92, "TASK": 1.4}, {"member": "Hf₀.₅Zr₀.₅O₂", "note": "Its cell has 79 Å², with an electrode strained by up to 1%. The film is reconstructed at the face that the polarisation points towards, which can move a barrier by several tenths of an eV. It has doubts on spin, carriers that may spill into the film in r²SCAN+rVV10 and a barrier that electrons in the film probably pin.", "r²SCAN+rVV10": 1.03, "PBEsol": 0.81, "LDA": 0.75, "RPBE": 0.9, "TASK": 1.44}, {"member": "ZrO₂", "note": "Its cell has 80 Å², with an electrode strained by up to 2%. The film is reconstructed at the face that the polarisation points towards, which can move a barrier by several tenths of an eV. It has doubts on carriers that may spill into the film in r²SCAN+rVV10 and a barrier that electrons in the film probably pin.", "r²SCAN+rVV10": 0.99, "PBEsol": 0.77, "LDA": 0.73, "RPBE": 0.85, "TASK": 1.38}], "agreement": {"margin": 0.05, "all methods": {"on_each_member's_sign": {"agree": 3, "disagree": 0}, "on_each_pair's_order": {"agree": 0, "disagree": 0, "too_close_to_tell": 3}}, "PBEsol against r²SCAN+rVV10": {"on_each_member's_sign": {"agree": 3, "disagree": 0}, "on_each_pair's_order": {"agree": 0, "disagree": 0, "too_close_to_tell": 3}, "mean_difference": -0.233, "mean_absolute_difference_as_percent_of_the_mean_size": 22.7, "mean_absolute_difference_in_changes_between_members_as_percent_of_their_mean_size": null}, "LDA against r²SCAN+rVV10": {"on_each_member's_sign": {"agree": 3, "disagree": 0}, "on_each_pair's_order": {"agree": 0, "disagree": 0, "too_close_to_tell": 3}, "mean_difference": -0.287, "mean_absolute_difference_as_percent_of_the_mean_size": 27.9, "mean_absolute_difference_in_changes_between_members_as_percent_of_their_mean_size": null}, "RPBE against r²SCAN+rVV10": {"on_each_member's_sign": {"agree": 3, "disagree": 0}, "on_each_pair's_order": {"agree": 1, "disagree": 0, "too_close_to_tell": 2}, "mean_difference": -0.137, "mean_absolute_difference_as_percent_of_the_mean_size": 13.3, "mean_absolute_difference_in_changes_between_members_as_percent_of_their_mean_size": null}, "TASK against r²SCAN+rVV10": {"on_each_member's_sign": {"agree": 3, "disagree": 0}, "on_each_pair's_order": {"agree": 0, "disagree": 0, "too_close_to_tell": 3}, "mean_difference": 0.38, "mean_absolute_difference_as_percent_of_the_mean_size": 37.0, "mean_absolute_difference_in_changes_between_members_as_percent_of_their_mean_size": null}}}, {"quantity": "the top electrode's effective screening length, in Å", "methods_and_checks": ["Each is a shorted, periodic stack at 0 K, relaxed in r²SCAN+rVV10 in VASP from one domain, with interfaces that the learned potential PET-MAD proposed. The other methods are single points on that structure. The electrodes are strained onto the film, by amounts and in cells that can differ between members. An alloy is one ordered arrangement. A stack with an electrode of pure Fe, Co or Ni has collinear spin, and any other has no spin, even if it's magnetic. A barrier is the distance from the Fermi level to the film's band edge, extrapolated to its outermost cations along the straight line of the electrostatic potential at its middle's atoms, whose slope is the field. In a polar (001) fluorite that line is fitted with a tail from each face, which falls to 31% a plane, so its field is the one that the middle would have without the faces' distortions. The effective screening length is ε₀ times the barrier's change on switching, over the displacement field's. A cubic electrode on a perovskite starts from one registry in both polarities, and otherwise each polarity has its own lowest interfaces. A change in their bonding can outweigh the imperfect screening, and reverse the sign. The barriers' changes on switching also miss our mark. Eight are a mean of 0.7 eV (130%) from measured ones, which is worse than guessing no change. SrRuO₃'s screening length on BaTiO₃ is 2.1 and 3.4 times two measured ones. An electrode twice as thick moved two stacks' changes by 0.05 eV (14 and 10%). Faces of nearly the same energy can have very different barriers, and the search can miss a lower one. Between HfO₂, Hf₀.₅Zr₀.₅O₂ and ZrO₂ on one electrode, beyond the usual shift between those films, 30% of the barriers differed by over 0.25 eV (14% of their mean), and the worst by 2.5 eV, which can reverse the change on switching. So such a difference may come from the face that was found, and not from the film or electrode."], "members": [{"member": "HfO₂", "note": "Its cell has 79 Å², with an electrode strained by up to 1%. The film is reconstructed at the face that the polarisation points towards, which can move a barrier by several tenths of an eV. It has doubts on spin and a barrier that electrons in the film probably pin.", "r²SCAN+rVV10": 0.094}, {"member": "Hf₀.₅Zr₀.₅O₂", "note": "Its cell has 79 Å², with an electrode strained by up to 1%. The film is reconstructed at the face that the polarisation points towards, which can move a barrier by several tenths of an eV. It has doubts on spin, carriers that may spill into the film in r²SCAN+rVV10 and a barrier that electrons in the film probably pin.", "r²SCAN+rVV10": 0.1}, {"member": "ZrO₂", "note": "Its cell has 80 Å², with an electrode strained by up to 2%. The film is reconstructed at the face that the polarisation points towards, which can move a barrier by several tenths of an eV. It has doubts on carriers that may spill into the film in r²SCAN+rVV10 and a barrier that electrons in the film probably pin.", "r²SCAN+rVV10": 0.106}]}, {"quantity": "the built-in voltage, as the top's electron barrier less the bottom's at no displacement field, in V", "methods_and_checks": ["Each is a shorted, periodic stack at 0 K, relaxed in r²SCAN+rVV10 in VASP from one domain, with interfaces that the learned potential PET-MAD proposed. The other methods are single points on that structure. The electrodes are strained onto the film, by amounts and in cells that can differ between members. An alloy is one ordered arrangement. A stack with an electrode of pure Fe, Co or Ni has collinear spin, and any other has no spin, even if it's magnetic. A barrier is the distance from the Fermi level to the film's band edge, extrapolated to its outermost cations along the straight line of the electrostatic potential at its middle's atoms, whose slope is the field. In a polar (001) fluorite that line is fitted with a tail from each face, which falls to 31% a plane, so its field is the one that the middle would have without the faces' distortions. The four built-in voltages that we checked against measurements were a mean of 1.3 V (about 190%) off, and two had the wrong sign. Faces of nearly the same energy can have very different barriers, and the search can miss a lower one. Between HfO₂, Hf₀.₅Zr₀.₅O₂ and ZrO₂ on one electrode, beyond the usual shift between those films, 30% of the barriers differed by over 0.25 eV (14% of their mean), and the worst by 2.5 eV, which can reverse the change on switching. So such a difference may come from the face that was found, and not from the film or electrode."], "members": [{"member": "HfO₂", "note": "Its cell has 79 Å², with an electrode strained by up to 1%. The film is reconstructed at the face that the polarisation points towards, which can move a barrier by several tenths of an eV. It has doubts on spin and a barrier that electrons in the film probably pin.", "r²SCAN+rVV10": -0.36, "PBEsol": -0.3, "LDA": -0.28, "RPBE": -0.34, "TASK": -0.5}, {"member": "Hf₀.₅Zr₀.₅O₂", "note": "Its cell has 79 Å², with an electrode strained by up to 1%. The film is reconstructed at the face that the polarisation points towards, which can move a barrier by several tenths of an eV. It has doubts on spin, carriers that may spill into the film in r²SCAN+rVV10 and a barrier that electrons in the film probably pin.", "r²SCAN+rVV10": -0.01, "PBEsol": 0.03, "LDA": 0.03, "RPBE": 0.0, "TASK": -0.13}, {"member": "ZrO₂", "note": "Its cell has 80 Å², with an electrode strained by up to 2%. The film is reconstructed at the face that the polarisation points towards, which can move a barrier by several tenths of an eV. It has doubts on carriers that may spill into the film in r²SCAN+rVV10 and a barrier that electrons in the film probably pin.", "r²SCAN+rVV10": 0.1, "PBEsol": 0.07, "LDA": 0.07, "RPBE": 0.07, "TASK": 0.07}], "agreement": {"margin": 0.05, "all methods": {"on_each_member's_sign": {"agree": 2, "disagree": 0, "too_close_to_tell": 1}, "on_each_pair's_order": {"agree": 2, "disagree": 0, "too_close_to_tell": 1}}, "PBEsol against r²SCAN+rVV10": {"on_each_member's_sign": {"agree": 2, "disagree": 0, "too_close_to_tell": 1}, "on_each_pair's_order": {"agree": 2, "disagree": 0, "too_close_to_tell": 1}, "mean_difference": 0.0233, "mean_absolute_difference_as_percent_of_the_mean_size": 27.7, "mean_absolute_difference_in_changes_between_members_as_percent_of_their_mean_size": 19.6}, "LDA against r²SCAN+rVV10": {"on_each_member's_sign": {"agree": 2, "disagree": 0, "too_close_to_tell": 1}, "on_each_pair's_order": {"agree": 2, "disagree": 0, "too_close_to_tell": 1}, "mean_difference": 0.03, "mean_absolute_difference_as_percent_of_the_mean_size": 31.9, "mean_absolute_difference_in_changes_between_members_as_percent_of_their_mean_size": 23.9}, "RPBE against r²SCAN+rVV10": {"on_each_member's_sign": {"agree": 2, "disagree": 0, "too_close_to_tell": 1}, "on_each_pair's_order": {"agree": 3, "disagree": 0}, "mean_difference": 0.0, "mean_absolute_difference_as_percent_of_the_mean_size": 12.8, "mean_absolute_difference_in_changes_between_members_as_percent_of_their_mean_size": 10.9}, "TASK against r²SCAN+rVV10": {"on_each_member's_sign": {"agree": 2, "disagree": 0, "too_close_to_tell": 1}, "on_each_pair's_order": {"agree": 3, "disagree": 0}, "mean_difference": -0.0967, "mean_absolute_difference_as_percent_of_the_mean_size": 61.7, "mean_absolute_difference_in_changes_between_members_as_percent_of_their_mean_size": 23.9}}}, {"quantity": "the energy polarised upwards less downwards, in J/m²", "methods_and_checks": ["Each is a shorted, periodic stack at 0 K, relaxed in r²SCAN+rVV10 in VASP from one domain, with interfaces that the learned potential PET-MAD proposed. The other methods are single points on that structure. The electrodes are strained onto the film, by amounts and in cells that can differ between members. An alloy is one ordered arrangement. A stack with an electrode of pure Fe, Co or Ni has collinear spin, and any other has no spin, even if it's magnetic. These energies have no measured values to be checked against. Faces of nearly the same energy can have very different barriers, and the search can miss a lower one. Between HfO₂, Hf₀.₅Zr₀.₅O₂ and ZrO₂ on one electrode, beyond the usual shift between those films, 30% of the barriers differed by over 0.25 eV (14% of their mean), and the worst by 2.5 eV, which can reverse the change on switching. So such a difference may come from the face that was found, and not from the film or electrode."], "members": [{"member": "HfO₂", "note": "Its cell has 79 Å², with an electrode strained by up to 1%. The film is reconstructed at the face that the polarisation points towards, which can move a barrier by several tenths of an eV. It has doubts on spin and a barrier that electrons in the film probably pin.", "r²SCAN+rVV10": -0.11, "PBEsol": -0.11, "LDA": -0.18, "RPBE": 0.02}, {"member": "Hf₀.₅Zr₀.₅O₂", "note": "Its cell has 79 Å², with an electrode strained by up to 1%. The film is reconstructed at the face that the polarisation points towards, which can move a barrier by several tenths of an eV. It has doubts on spin, carriers that may spill into the film in r²SCAN+rVV10 and a barrier that electrons in the film probably pin.", "r²SCAN+rVV10": -0.02, "PBEsol": 0.03, "LDA": 0.05, "RPBE": -0.02}, {"member": "ZrO₂", "note": "Its cell has 80 Å², with an electrode strained by up to 2%. The film is reconstructed at the face that the polarisation points towards, which can move a barrier by several tenths of an eV. It has doubts on carriers that may spill into the film in r²SCAN+rVV10 and a barrier that electrons in the film probably pin.", "r²SCAN+rVV10": -0.16, "PBEsol": -0.11, "LDA": -0.11, "RPBE": -0.14}], "agreement": {"margin": 0.03, "all methods": {"on_each_member's_sign": {"agree": 1, "disagree": 0, "too_close_to_tell": 2}, "on_each_pair's_order": {"agree": 1, "disagree": 2}}, "PBEsol against r²SCAN+rVV10": {"on_each_member's_sign": {"agree": 2, "disagree": 0, "too_close_to_tell": 1}, "on_each_pair's_order": {"agree": 2, "disagree": 0, "too_close_to_tell": 1}, "mean_difference": 0.0333, "mean_absolute_difference_as_percent_of_the_mean_size": 34.5, "mean_absolute_difference_in_changes_between_members_as_percent_of_their_mean_size": 35.7}, "LDA against r²SCAN+rVV10": {"on_each_member's_sign": {"agree": 2, "disagree": 0, "too_close_to_tell": 1}, "on_each_pair's_order": {"agree": 2, "disagree": 1}, "mean_difference": 0.0167, "mean_absolute_difference_as_percent_of_the_mean_size": 65.5, "mean_absolute_difference_in_changes_between_members_as_percent_of_their_mean_size": 100.0}, "RPBE against r²SCAN+rVV10": {"on_each_member's_sign": {"agree": 1, "disagree": 0, "too_close_to_tell": 2}, "on_each_pair's_order": {"agree": 2, "disagree": 1}, "mean_difference": 0.05, "mean_absolute_difference_as_percent_of_the_mean_size": 51.7, "mean_absolute_difference_in_changes_between_members_as_percent_of_their_mean_size": 92.9}}}, {"quantity": "the energy of the change, with the film polarised upwards, in eV for each atom or OH added, removed or replaced, against the gases' molecules", "methods_and_checks": ["Each is a shorted, periodic stack at 0 K, relaxed in r²SCAN+rVV10 in VASP from one domain, with interfaces that the learned potential PET-MAD proposed. The other methods are single points on that structure. The electrodes are strained onto the film, by amounts and in cells that can differ between members. An alloy is one ordered arrangement. A stack with an electrode of pure Fe, Co or Ni has collinear spin, and any other has no spin, even if it's magnetic. These energies have no measured values to be checked against. Faces of nearly the same energy can have very different barriers, and the search can miss a lower one. Between HfO₂, Hf₀.₅Zr₀.₅O₂ and ZrO₂ on one electrode, beyond the usual shift between those films, 30% of the barriers differed by over 0.25 eV (14% of their mean), and the worst by 2.5 eV, which can reverse the change on switching. So such a difference may come from the face that was found, and not from the film or electrode."], "members": [{"member": "HfO₂", "note": "Its cell has 79 Å², with an electrode strained by up to 1%. The film is reconstructed at the face that the polarisation points towards, which can move a barrier by several tenths of an eV. It has doubts on spin and a barrier that electrons in the film probably pin.", "r²SCAN+rVV10": 5.68, "PBEsol": 5.28, "LDA": 5.76, "RPBE": 4.78}, {"member": "Hf₀.₅Zr₀.₅O₂", "note": "Its cell has 79 Å², with an electrode strained by up to 1%. The film is reconstructed at the face that the polarisation points towards, which can move a barrier by several tenths of an eV. It has doubts on spin, carriers that may spill into the film in r²SCAN+rVV10 and a barrier that electrons in the film probably pin.", "r²SCAN+rVV10": 5.72, "PBEsol": 5.38, "LDA": 5.93, "RPBE": 4.74}, {"member": "ZrO₂", "note": "Its cell has 80 Å², with an electrode strained by up to 2%. The film is reconstructed at the face that the polarisation points towards, which can move a barrier by several tenths of an eV. It has doubts on carriers that may spill into the film in r²SCAN+rVV10 and a barrier that electrons in the film probably pin.", "r²SCAN+rVV10": 5.56, "PBEsol": 5.23, "LDA": 5.77, "RPBE": 4.61}], "agreement": {"margin": 0.05, "all methods": {"on_each_member's_sign": {"agree": 3, "disagree": 0}, "on_each_pair's_order": {"agree": 1, "disagree": 0, "too_close_to_tell": 2}}, "PBEsol against r²SCAN+rVV10": {"on_each_member's_sign": {"agree": 3, "disagree": 0}, "on_each_pair's_order": {"agree": 1, "disagree": 0, "too_close_to_tell": 2}, "mean_difference": -0.357, "mean_absolute_difference_as_percent_of_the_mean_size": 6.3, "mean_absolute_difference_in_changes_between_members_as_percent_of_their_mean_size": 43.8}, "LDA against r²SCAN+rVV10": {"on_each_member's_sign": {"agree": 3, "disagree": 0}, "on_each_pair's_order": {"agree": 1, "disagree": 0, "too_close_to_tell": 2}, "mean_difference": 0.167, "mean_absolute_difference_as_percent_of_the_mean_size": 2.9, "mean_absolute_difference_in_changes_between_members_as_percent_of_their_mean_size": 81.2}, "RPBE against r²SCAN+rVV10": {"on_each_member's_sign": {"agree": 3, "disagree": 0}, "on_each_pair's_order": {"agree": 2, "disagree": 0, "too_close_to_tell": 1}, "mean_difference": -0.943, "mean_absolute_difference_as_percent_of_the_mean_size": 16.7, "mean_absolute_difference_in_changes_between_members_as_percent_of_their_mean_size": 50.0}}}, {"quantity": "the energy of the change, with the film polarised downwards, in eV for each atom or OH added, removed or replaced, against the gases' molecules", "methods_and_checks": ["Each is a shorted, periodic stack at 0 K, relaxed in r²SCAN+rVV10 in VASP from one domain, with interfaces that the learned potential PET-MAD proposed. The other methods are single points on that structure. The electrodes are strained onto the film, by amounts and in cells that can differ between members. An alloy is one ordered arrangement. A stack with an electrode of pure Fe, Co or Ni has collinear spin, and any other has no spin, even if it's magnetic. These energies have no measured values to be checked against. Faces of nearly the same energy can have very different barriers, and the search can miss a lower one. Between HfO₂, Hf₀.₅Zr₀.₅O₂ and ZrO₂ on one electrode, beyond the usual shift between those films, 30% of the barriers differed by over 0.25 eV (14% of their mean), and the worst by 2.5 eV, which can reverse the change on switching. So such a difference may come from the face that was found, and not from the film or electrode."], "members": [{"member": "HfO₂", "note": "Its cell has 79 Å², with an electrode strained by up to 1%. The film is reconstructed at the face that the polarisation points towards, which can move a barrier by several tenths of an eV. It has doubts on spin and a barrier that electrons in the film probably pin.", "r²SCAN+rVV10": 5.77, "PBEsol": 5.37, "LDA": 5.9, "RPBE": 4.76}, {"member": "Hf₀.₅Zr₀.₅O₂", "note": "Its cell has 79 Å², with an electrode strained by up to 1%. The film is reconstructed at the face that the polarisation points towards, which can move a barrier by several tenths of an eV. It has doubts on spin, carriers that may spill into the film in r²SCAN+rVV10 and a barrier that electrons in the film probably pin.", "r²SCAN+rVV10": 5.74, "PBEsol": 5.35, "LDA": 5.88, "RPBE": 4.75}, {"member": "ZrO₂", "note": "Its cell has 80 Å², with an electrode strained by up to 2%. The film is reconstructed at the face that the polarisation points towards, which can move a barrier by several tenths of an eV. It has doubts on carriers that may spill into the film in r²SCAN+rVV10 and a barrier that electrons in the film probably pin.", "r²SCAN+rVV10": 5.69, "PBEsol": 5.32, "LDA": 5.85, "RPBE": 4.72}], "agreement": {"margin": 0.05, "all methods": {"on_each_member's_sign": {"agree": 3, "disagree": 0}, "on_each_pair's_order": {"agree": 0, "disagree": 0, "too_close_to_tell": 3}}, "PBEsol against r²SCAN+rVV10": {"on_each_member's_sign": {"agree": 3, "disagree": 0}, "on_each_pair's_order": {"agree": 0, "disagree": 0, "too_close_to_tell": 3}, "mean_difference": -0.387, "mean_absolute_difference_as_percent_of_the_mean_size": 6.7, "mean_absolute_difference_in_changes_between_members_as_percent_of_their_mean_size": 37.5}, "LDA against r²SCAN+rVV10": {"on_each_member's_sign": {"agree": 3, "disagree": 0}, "on_each_pair's_order": {"agree": 0, "disagree": 0, "too_close_to_tell": 3}, "mean_difference": 0.143, "mean_absolute_difference_as_percent_of_the_mean_size": 2.5, "mean_absolute_difference_in_changes_between_members_as_percent_of_their_mean_size": 37.5}, "RPBE against r²SCAN+rVV10": {"on_each_member's_sign": {"agree": 3, "disagree": 0}, "on_each_pair's_order": {"agree": 0, "disagree": 0, "too_close_to_tell": 3}, "mean_difference": -0.99, "mean_absolute_difference_as_percent_of_the_mean_size": 17.3, "mean_absolute_difference_in_changes_between_members_as_percent_of_their_mean_size": 50.0}}}]}